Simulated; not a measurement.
{"formula": "KCu2IBr2", "space_group": "P2_1/m", "property": "effective masses", "method": {"name": "r²SCAN+rVV10 without spin–orbit coupling or phonons, as the bare bands' conductivity masses, averaged over each edge's carriers at 300 K", "program": "The DFT code and BoltzTraP2 26.3.1", "known_error": "We have no test on bands as narrow as its holes', whose masses depend strongly on the functional, and whose real carriers often hop as small polarons, while in our tests the electrons' masses of 12 semiconductors were 8% off HSE06's."}, "notes": ["A carrier's mass is the harmonic mean over directions.", "The distance to the next band is the least at one k-point, among the states within 0.1 eV of the edge.", "Spin–orbit coupling on its heavy atoms can change the masses markedly.", "The remaining notes are on the crystal's structure and ground state.", "r²SCAN binds monovalent Cu in halides too weakly against divalent Cu and the metal, by 0.3 to 0.5 eV for each Cu atom in our tests against measurement. So it makes the real CuCl, CuBr and CuI unstable, and halides with less Cu too stable.", "r²SCAN+rVV10 puts Cu's and Ag's filled d levels too high, so such a compound's gap is typically 1 to 2 eV too narrow, and can close."], "values": {"electron_mass_mₑ": 0.37, "electron_masses_by_direction_mₑ": {"at 9° from a": 0.32, "at 9° from the normal to the ab plane": 0.41, "along b": 0.42}, "electron_density_of_states_mass_mₑ": 0.37, "effective_density_of_conduction_states_at_300_K_per_cm3": 5.5e+18, "conduction_bottom_at": "Γ", "distance_to_the_next_conduction_band_eV": 1.13, "hole_mass_mₑ": 3.5, "hole_masses_by_direction_mₑ": {"at 6° from c": 1.8, "along b": 3.9, "at 6° from the normal to the bc plane": 21}, "hole_density_of_states_mass_mₑ": 3.6, "effective_density_of_valence_states_at_300_K_per_cm3": 1.7e+20, "valence_top_at": "Γ", "distance_to_the_next_valence_band_eV": 0.07}, "structure": {"cell": {"a": 7.692, "b": 5.286, "c": 8.548, "beta": 110.22}, "sites": [["K", "2e", 0.1736, 0.25, 0.3646], ["Cu", "4f", 0.3907, 0.4996, 0.8482], ["I", "2e", 0.708, 0.25, 0.9246], ["Br", "2e", 0.0994, 0.25, 0.7191], ["Br", "2e", 0.6091, 0.25, 0.3976]], "relaxed_in": "r²SCAN+rVV10", "starting_structure": "a calculated one from the Open Quantum Materials Database"}, "ground_state": {"method": "r²SCAN+rVV10", "program": "dft", "energy_above_hull_meV_per_atom": 12, "magnetic_order": "none"}, "run_times": {"this_property": ["r²SCAN+rVV10 single point with band energies, 6 runs (12 atoms, 36 k-points): from 5 s (bands at 63 k-points) to 25 s (bands at 320 k-points) on 16 vCPUs, summing to 90 s.", "BoltzTraP2, band interpolation and Boltzmann transport (12 atoms, 9 bands, 440 irreducible k-points): 21 s on 4 vCPUs (AMD EPYC).", "Together these used 25 vCPU-minutes."]}}